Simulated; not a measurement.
{"formula": "Ta5Cu4Ge4", "space_group": "I4/m", "property": "electric field gradients and quadrupole couplings", "method": {"name": "r²SCAN", "program": "dft", "known_error": "In our tests on 74 crystals, 83 quadrupole couplings of various elements lay typically 10% from the measured ones, and within 25% four times in five, though small ones can be far off."}, "notes": ["The gradients are for atoms at rest. Vzz is the tensor's principal value of largest size. A coupling is the size of eQVzz/h, for the isotope's tabulated quadrupole moment Q (Stone, IAEA, INDC(NDS)-0833, 2021). A site's number counts its element's sites in the structure's order.", "Spin–orbit coupling is left out, which can move the gradients at and beside Ta. In our tests it moved some heavy elements' by next to nothing, and Bi's in Bi₂Se₃ by over half."], "caution": "Some of these results are doubtful; see the notes after them.", "structure": {"cell": {"a": 10.25, "c": 3.664}, "sites": [["Ta", "2a", 0, 0, 0], ["Ta", "8h", 0.3052, 0.3726, 0], ["Cu", "8h", 0.1015, 0.5803, 0], ["Ge", "8h", 0.061, 0.2527, 0]], "relaxed_in": "r²SCAN", "starting_structure": "a guess, made by putting other elements into another crystal's structure, and relaxing or resizing it with learned potentials"}, "values": {"sites": {"Ta1": {"Vzz_1e21_V_per_m2": 0.44, "asymmetry": 0.0, "isotope": "181Ta", "quadrupole_coupling_size_MHz": 33.4, "highest_NQR_line_MHz": 7.16}, "Ta2": {"Vzz_1e21_V_per_m2": -11.9, "asymmetry": 0.24, "isotope": "181Ta", "quadrupole_coupling_size_MHz": 914, "highest_NQR_line_MHz": 195}, "Cu": {"Vzz_1e21_V_per_m2": -0.94, "asymmetry": 0.27, "Vzz_axis": "at right angles to c", "isotope": "63Cu", "quadrupole_coupling_size_MHz": 5.01, "highest_NQR_line_MHz": 2.53}, "Ge": {"Vzz_1e21_V_per_m2": 2.55, "asymmetry": 0.06, "isotope": "73Ge", "quadrupole_coupling_size_MHz": 12.1, "highest_NQR_line_MHz": 2.01}}}, "ground_state": {"method": "r²SCAN", "program": "dft", "energy_above_hull_meV_per_atom": 0, "magnetic_order": "none"}, "notes_on_the_results": {"notes": ["By Löwdin's projections, Cu's d orbitals hold 9.71 electrons, and dxy + dx²−y² − (dxz + dyz)/2 − dz² is −0.02, with z along the axis of Vzz. These counts move charge from anions to cations, so they compare only between sites with like neighbours, and to about 0.03 electron. A positive imbalance makes Vzz more positive, but uneven p orbitals, which aren't counted, often outweigh it.", "At Ta1, Ta2 and Ge, a coarser mesh of k-points may change the gradient by up to a quarter, or by 0.04 × 10²¹ V/m² where it is small."]}, "run_times": {"this_property": ["r²SCAN single point with electric field gradients, 2 runs (13 atoms): 13 s (648 k-points) and 18 s (1,029 k-points) on 16 vCPUs (AMD EPYC).", "r²SCAN single point (13 atoms, 648 k-points): 19 s on 16 vCPUs (AMD EPYC).", "Together these used 13 vCPU-minutes."]}}